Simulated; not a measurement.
{"formula": "Zn2FeSbO6", "space_group": "R3", "property": "spontaneous polarisation and its reversal", "method": {"name": "r²SCAN+U (U = 2.5 eV on Fe), by the Berry phase along a path from a relaxed non-polar structure, at 0 K", "program": "The DFT code, with our own scripts for that structure, the path, the branch and the barrier", "known_error": "In our tests on 22 ferroelectric phases, the polarisation at 0 K was typically 28% from the one measured at finite temperature and usually too high, by half or more in all five with barriers under 5 meV per atom. At worst it was 6.6 times the measured one in SrBi₂Ta₂O₉ and 3.5 times in Sn₂P₂S₆, or 1.9 and 2.3 times other published values, which we took up only after seeing those misses. No measurement tests the barrier or the field."}, "notes": ["The polarisation is the change from the reference, a non-polar structure halfway to the reversed crystal, on the one branch that the Berry phase follows over 7 points of a path from there to the crystal, which are interpolated and not relaxed. It is the charge that this route carries, and one that moves other atoms, or turns whole molecules, can give another size or the opposite sign.", "The reference was relaxed with its symmetry held, and is given with its own axes, origin and order of sites.", "The shifts of the crystal's sites run from the reference to the crystal, and are measured from the mean of the O atoms.", "The ideal field comes from the path's steepest slope of the energy against the polarisation, with the whole crystal turning over at once. Real crystals switch at far lower fields, by moving the walls between domains, if they don't break down first.", "References were sought only in the cell of the crystal's magnetic order. An antipolar order that needs a larger cell wasn't tried, and could lie far lower, even below the crystal.", "The values leave out spin–orbit coupling.", "The remaining notes are on the crystal's structure and ground state.", "In our tests on oxides, the gap in r²SCAN with a U missed measured ones by 0.5 eV on average, and was about as often too wide as too narrow.", "r²SCAN+U can choose the wrong magnetic order, or give one to a crystal that really has none."], "caution": "Some of these results are doubtful; see the notes after them.", "values": {"spontaneous_polarisation_μC_per_cm2": 56.9, "switching_barrier_upper_bound_meV_per_atom": 17.0, "polar_well_depth_upper_bound_meV_per_atom": 15.7, "ideal_switching_field_upper_bound_MV_per_cm": 12.7, "its_components_along_the_axes_μC_per_cm2": {"c": 56.9}, "quanta_between_branches_μC_per_cm2": {"c": 207}, "shifts_along_the_polarisation_Å": {"Zn1": 0.91, "Zn2": 0.31, "Fe": 0.21, "Sb": 0.14, "O1": -0.04, "O2": 0.04}, "reference_band_gap_eV": 2.53, "reference_energy_above_the_crystal_meV_per_atom": 15.7, "reference_structure": {"space_group": "R-3", "cell": {"a": 5.198, "c": 13.752}, "sites": [["Zn", "6c", 0, 0, 0.2696], ["Fe", "3a", 0, 0, 0], ["Sb", "3b", 0, 0, 0.5], ["O", "18f", 0.0112, 0.375, 0.2523]]}}, "structure": {"cell": {"a": 5.177, "c": 13.759}, "sites": [["Zn", "3a", 0, 0, 0], ["Zn", "3a", 0, 0, 0.4954], ["Fe", "3a", 0, 0, 0.2184], ["Sb", "3a", 0, 0, 0.7135], ["O", "9b", 0.0396, 0.3468, 0.7857], ["O", "9b", 0.0425, 0.6872, 0.2874]], "relaxed_in": "r²SCAN+U (U = 2.5 eV on Fe)", "starting_structure": "a calculated one from the Alexandria database"}, "ground_state": {"method": "r²SCAN+U", "program": "dft", "energy_above_hull_meV_per_atom": 21, "magnetic_order": "antiferromagnetic"}, "notes_on_the_results": {"notes": ["The path has a hump, 63% of the way from the crystal to the reference. It may be far smaller or absent on a better path, and another route could be easier. Without the hump, the barrier would be the reference's own height.", "The path has a gap at every point that was calculated.", "The search went on to far references, which take a large shear, or a shift of over 1.2 Å for some atom or 0.56 Å as a root mean square, but any that DFT was given couldn't be relaxed, or changed too far as it relaxed.", "Of three far references that were found, DFT was given only the nearest two."]}, "run_times": {"this_property": ["r²SCAN+U relaxation, 5 runs (20 atoms, spin-polarised): from 16 s (90 k-points, 2 steps) to 45 s (48 k-points, 14 steps) on 16 vCPUs (AMD EPYC), summing to 2.2 min.", "r²SCAN+U single point, 3 runs (20 atoms, spin-polarised): from 21 s (180 k-points) to 27 s (192 k-points) on 16 vCPUs (AMD EPYC), summing to 75 s.", "r²SCAN+U single point with band energies, 3 runs (20 atoms, 192 k-points, spin-polarised): from 23 s (bands at 30 k-points) to 38 s (bands at 155 k-points) on 16 vCPUs (AMD EPYC), summing to 92 s.", "r²SCAN+U single point with Berry-phase polarisation, 7 runs (20 atoms, 100 k-points, spin-polarised): 17 to 32 s each on 16 vCPUs (AMD EPYC), summing to 3.0 min.", "The learned potential PET-OMat, screening of polarisation-switching paths (20 atoms, 3 paths): 24 s on 4 vCPUs (AMD EPYC).", "Together these used 2.2 vCPU-hours."]}}